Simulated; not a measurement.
{"formula": "BeMoN2", "space_group": "P6_3mc", "property": "relaxed structure and formation energy", "method": {"name": "r²SCAN", "program": "dft", "known_error": "On compounds other than oxides and halides in our tests, it missed measured formation enthalpies by 0.06 eV per atom and volumes by 1.6% on average. Its competing phases and elements may have used any of our builds. Put on one zero, their energies agreed within 0.13 meV per atom in nine of ten, but about one magnetic run in fifty ended in another state."}, "notes": ["A learned potential took the relaxation's first steps, and DFT finished it. No distortion of lower symmetry was looked for, except any that an order of spins or orbitals brings, so the crystal may be unstable against one.", "The hull is built from a list of measured and predicted phases of these elements, in the same method. Most of those were relaxed by a learned potential and then loosely by DFT, which in a few left the potential's cell as it was.", "In our tests the cohesive energies of 22 transition metals missed by 0.4 eV per atom on average, and a compound carries its elements' errors in proportion.", "A label such as N1 counts that element's sites, in the structure's order.", "The formation energy is relative to hcp Be, bcc Mo and N₂ molecules."], "structure": {"cell": {"a": 2.83, "c": 10.313}, "sites": [["Be", "2b", "1/3", "2/3", 0], ["Mo", "2b", "1/3", "2/3", 0.2238], ["N", "2b", "1/3", "2/3", 0.5867], ["N", "2b", "1/3", "2/3", 0.8439]], "relaxed_in": "r²SCAN", "before_relaxation": {"source": "a guess, made by putting other elements into another crystal's structure, and relaxing or resizing it with learned potentials", "space_group": "P6_3mc", "cell": {"a": 2.834, "c": 10.349}, "sites": [["Be", "2b", "1/3", "2/3", 0], ["Mo", "2b", "1/3", "2/3", 0.2249], ["N", "2b", "1/3", "2/3", 0.5877], ["N", "2b", "1/3", "2/3", 0.8446]]}}, "values": {"formation_energy_eV_per_atom": -0.864, "energy_above_hull_meV_per_atom": 49, "cohesive_energy_eV_per_atom": 5.62, "band_gap_eV": 0.97, "gap_is_direct": false, "least_direct_gap_eV": 1.75, "density_g_per_cm3": 6.18, "volume_Å3_per_atom": 8.94, "magnetic_order": "none", "dimensions_of_bonding": 3, "is_polar": true, "nearest_neighbours_Å": {"Be–N": 1.61, "Mo–N": 2.05}, "neighbours": {"Be": "4 N (1 at 1.61 and 3 at 1.86 Å) and 1 Mo at 2.31 Å [BeN₄ tetrahedron, uneven bonds, angles 99 to 119°]", "Mo": "6 N (3 at 2.05 and 3 at 2.16 Å), 1 Be at 2.31 Å and 6 Mo at 2.83 Å [MoN₆ trigonal prism]", "N1": "3 Be at 1.86 Å and 3 Mo at 2.16 Å", "N2": "1 Be at 1.61 Å and 3 Mo at 2.05 Å"}, "shortest_distances_of_other_pairs_Å": {"Be–Be": 2.83}, "lowest_mixture_of_other_formulas": [{"formula": "Mo5N6", "space_group": "P6_3/mcm", "share_of_atoms": 0.55, "formation_energy_eV_per_atom": -0.595, "structure_is_by_analogy": true}, {"formula": "Be3N2", "space_group": "Ia-3", "share_of_atoms": 0.417, "formation_energy_eV_per_atom": -1.219, "structure_is_from": "the Materials Project"}, {"formula": "N2", "space_group": "Pa-3", "share_of_atoms": 0.033, "formation_energy_eV_per_atom": -0.016, "structure_is_from": "the Materials Project"}], "energy_above_that_mixture_meV_per_atom": -29}, "notes_on_the_results": {"notes": ["Through its 4 N, Be shares a face with 1 Mo, and corners with 6 Be (Be–N–Be 99°) and 9 Mo. Through its 6 N, Mo shares a face with 1 Be, edges with 6 Mo, and corners with 9 Be.", "The crystal lies 49 meV per atom above another structure of this formula, one from our own calculations in space group P6_3mc too but with its atoms arranged differently. That structure has a formation energy of −0.914 eV per atom and 8.8 Å³ per atom, and is listed with 8 atoms in its primitive cell. On its own mesh of k-points, that structure's gap is 1.2 eV in r²SCAN.", "The relaxed crystal is itself among the listed phases, one built by analogy with a form of ZnMoN₂.", "No moments survive from a start with parallel spins.", "The band gap is indirect, from Γ to a point near k = (0.16, 0.16, 0). The least direct gap lies at Γ. Here k is in the reciprocal axes of the conventional cell.", "At its size, the gap in r²SCAN is typically 20 to 40% too narrow, by our tests, and can be under half the real one."]}, "run_times": {"relaxation_and_ground_state": ["The learned potential PET-MAD, first guess at the structure, which DFT may not use (8 atoms): 19 s on 4 vCPUs (AMD EPYC).", "r²SCAN single point, 2 runs (8 atoms): 8 s (192 k-points, spin-polarised) and 10 s (676 k-points) on 4 vCPUs (Intel Xeon).", "r²SCAN relaxation (8 atoms, 192 k-points, 7 steps): 8 s on 4 vCPUs (Intel Xeon).", "r²SCAN single point with band energies, 2 runs (8 atoms, 363 k-points): 9 s (bands at 11 k-points) and 18 s (bands at 181 k-points) on 4 vCPUs (Intel Xeon).", "Together these used 4.8 vCPU-minutes."]}}